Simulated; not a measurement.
{"formula": "Sc4NiPd3", "space_group": "P4/mmm", "property": "orbital make-up of the electronic states", "method": {"name": "r²SCAN, with Löwdin's projections of the states", "program": "our DFT code", "known_error": "In our tests on 61 crystals, our DFT code and VASP agreed within 0.05 eV on a centre and 1 point on a share nine times in ten, but another choice of orbitals often changes a share by 10 to 60% of itself, and typically moves a centre by 0.1 eV, or by 0.3 for an early metal's d and 0.7 for a metal's p."}, "notes": ["Our DFT code projects the states on free atoms' orbitals, made orthogonal by Löwdin's method, and our own script averages over energy, so counts and shares are approximate.", "A shell's centre is the mean energy of the middle 80% of its filled states, over all its element's atoms, and its marks are the means around their 10% and 90% points. Its count includes its share of the bonds, so a formally empty shell has one too.", "Energies are from the Fermi level, and states are counted down to −12 eV, or −17 for Sc 3d. A shell may have gaps between its marks, so its centre is a mean and needn't be a level. Weight in a distant band can pull a mark far out, and the centre too.", "Densities of states are of both spins, and are converged to about 5%, except beside narrow peaks and in dips. Those at the Fermi level are averaged over about 0.1 eV, so beside a steep edge they take in its tail.", "The rest of the states lies in shells that aren't named, such as most elements' outer s, or in no orbital, as between the atoms. Most metals' empty p shells aren't projected on, so their neighbours' counts and shares take in part of that weight.", "The d shell of Sc is wide enough to take in part of the neighbours' states, so its weight in the filled states and at the Fermi level can be too high."], "structure": {"cell": {"a": 3.254, "c": 13.073}, "sites": [["Sc", "2g", 0, 0, 0.1165], ["Sc", "2g", 0, 0, 0.3721], ["Ni", "1c", 0.5, 0.5, 0], ["Pd", "1d", 0.5, 0.5, 0.5], ["Pd", "2h", 0.5, 0.5, 0.2456]], "relaxed_in": "r²SCAN", "starting_structure": "a calculated one from the Alexandria database"}, "values": {"filled_shells": {"Sc 3d": {"electrons_per_atom": 1.8, "centre_eV": -2.38, "lower_mark_eV": -4.5, "upper_mark_eV": -0.3}, "Ni 3d": {"electrons_per_atom": 8.9, "centre_eV": -2.08, "lower_mark_eV": -2.8, "upper_mark_eV": -1.2}, "Pd 4d": {"electrons_per_atom": 9.3, "centre_eV": -3.72, "lower_mark_eV": -4.6, "upper_mark_eV": -2.6}}, "states_at_the_fermi_level_per_eV_per_atom": 0.62, "mean_states_per_eV_per_atom_in_ranges_from_the_fermi_level": {"−1.5 to 0 eV": 0.51, "−0.3 to 0 eV": 0.6, "0 to 0.3 eV": 0.62, "0 to 1.5 eV": 1.06}, "shares_at_the_fermi_level_percent": {"Sc 3d": 52, "Pd 4d": 11, "Ni 3d": 9, "the rest": 28}, "states_at_the_fermi_level_per_eV_per_atom_of_its_element": {"Sc 3d": 0.64, "Ni 3d": 0.45, "Pd 4d": 0.18}}, "ground_state": {"method": "r²SCAN", "program": "our DFT code", "energy_above_hull_meV_per_atom": 4, "magnetic_order": "none"}, "notes_on_the_results": {"notes": ["Within 1.5 eV of the Fermi level the density of states, per eV and atom and averaged over about 0.1 eV, is highest (1.90) at +1.15 eV. It stays above half of that from +0.58 to +1.33 eV. Within 1.5 eV of the Fermi level it is lowest (0.40) at −1.00 eV."]}, "run_times": {"this_property": ["Our DFT code, r²SCAN single point with density of states (8 atoms, 363 k-points, 2,000-point k-mesh for the density of states): 49 s on 4 vCPUs (AMD EPYC)."]}}